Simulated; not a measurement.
{"formula": "InAl2As3", "space_group": "Cc", "property": "point defect", "of": {"defect": "Mg on In's site"}, "method": {"name": "r²SCAN+rVV10 supercell at one k-point, searched from several starting structures in PBEsol, corrected for its size, and set against HSE06's band edges", "program": "VASP 6.6.1, with our DFT code for the band edges and the permittivity, and pydefect 0.10.1 for the correction", "known_error": "Twenty-four acceptors' levels were 0.26 eV from measured ones on average, and mostly too deep; formation energies were 0.5 eV off for Schottky and Frenkel pairs, nearly all in halides, and a like calculation of neutral oxygen vacancies was 0.8 eV off."}, "notes": ["Charges from +1 to −1 were calculated, in a supercell of 48 atoms whose images lie 10.8 Å apart. There, at one mean-value k-point, away from Γ, VASP relaxed six defect structures with PBEsol, and then, with r²SCAN+rVV10, the best at each charge that the defect held. A relaxation stops, often at its first step in the second functional, once it is predicted to gain under 4 meV more in the first or 8 meV in the second, and that gain is counted. One that runs out of steps may have up to 50 meV left. The size correction (after Kumagai and Oba) uses a static permittivity of 11.4 to 11.6 by axis.", "Only the nearest neighbours are listed, so longer bonds may be left out.", "The remaining notes are on the crystal's structure and ground state.", "The gap in r²SCAN+rVV10 is typically 20 to 30% too narrow, by our tests."], "structure": {"cell": {"a": 7.094, "b": 12.304, "c": 7.09, "beta": 109.35}, "sites": [["In", "4a", 0, 0.0862, 0], ["Al", "4a", 0.0007, 0.2534, 0.5007], ["Al", "4a", 0.0006, 0.4172, 1], ["As", "4a", 0.1075, 0.4178, 0.3675], ["As", "4a", 0.1329, 0.2605, 0.8693], ["As", "4a", 0.1367, 0.0926, 0.3901]], "relaxed_in": "r²SCAN+rVV10", "starting_structure": "a calculated one from the Alexandria database"}, "values": {"host_band_gap_eV": 2.04, "stable_charges": [0, -1], "transition_levels": [{"charges": "0/-1", "above_valence_band_eV": 0.04, "below_conduction_band_eV": 1.99, "kind": "shallow acceptor"}], "formation_energy_with_fermi_level_at_valence_band_top_eV": {"0": 1.18, "-1": 1.22}, "formation_energy_with_fermi_level_in_mid_gap_eV": 0.2, "growth_for_these_energies": {"favours_the_defect": "most", "chemical_potentials_from_elements_at_0_K_eV": {"Mg": -1.26, "In": -0.66}, "in_equilibrium_with": ["solid AlAs from the Materials Project", "solid Mg₃As₂ from the Materials Project", "solid MgAs₄ from the Materials Project"]}}, "ground_state": {"method": "r²SCAN+rVV10", "program": "our DFT code", "energy_above_hull_meV_per_atom": 3, "magnetic_order": "none"}, "notes_on_the_results": {"notes": ["Aligned by the mean electrostatic potential, HSE06's valence-band top lies 0.20 eV below r²SCAN+rVV10's, and its conduction-band bottom 0.10 eV above r²SCAN+rVV10's, whose gap is 1.74 eV with the supercell's settings. Unless it is said below, a deep level stays put while those edges move, so its depth changes by that edge's shift.", "The level (0/−1) is shallow: no deeper state of its hole was found by a search that began in PBEsol, and a hydrogen-like model with a calculated band mass of 0.42 free-electron masses binds it by roughly 0.043 eV.", "At a charge of −1, it has 4 As at 2.57 Å, where In had 4 As at 2.62 Å.", "These energies put the crystal 3 meV per atom above its competing phases of other formulas, which is within the functional's error, so it is taken as level with them, which narrows the chemical potentials' range or fixes them.", "With the Fermi level less than 0.81 eV below the conduction-band bottom its energy is below zero, so it would form until it had pushed the Fermi level back."]}, "run_times": {"this_property": ["Our DFT code, r²SCAN single point, 2 runs (12 atoms): 22 s (36 k-points) and 24 s (135 k-points) on 4 vCPUs.", "Our DFT code, r²SCAN single point with band energies, 3 runs (12 atoms): from 26 s (4×4×4 k-mesh, bands at 4 k-points) to 30 s (36 k-points, bands at 64 k-points) on 4 vCPUs (Intel Xeon), summing to 83 s.", "Our DFT code, HSE06 single point with band energies (12 atoms, 36 k-points, bands at 2 k-points): 85 s on 16 vCPUs (AMD EPYC).", "Our DFT code, r²SCAN DFPT Γ-point phonons, permittivity and Born charges with their ground state (12 atoms, 60 k-points, 6×6×6 k-mesh for the density and further k-points of its own for the field's response): 10 min on 4 vCPUs (Intel Xeon 6975P-C).", "pydefect, finite-size charge corrections, 5 runs: 2 to 3 s each on 4 vCPUs, summing to 14 s.", "Its runs, timed or not, include those on the perfect crystal, and any on an element, but not those behind its hull of competing phases."]}}